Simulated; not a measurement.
{"formula": "Cs4NpBr7", "space_group": "C2/m", "property": "orbital make-up of the electronic states", "method": {"name": "r²SCAN+U (U = 1 eV on Np), with Löwdin's projections of the states", "program": "dft", "known_error": "We haven't tested it with a U on an f shell, and without a U another choice of orbitals often changes a share by 10 to 60% of itself, and typically moves a centre by 0.1 eV, or by 0.3 for an early metal's d and 0.7 for a metal's p."}, "notes": ["The DFT code projects the states on free atoms' orbitals, made orthogonal by Löwdin's method, and our own script averages over energy, so counts and shares are approximate.", "A shell's centre is the mean energy of the middle 80% of its filled states, over all its element's atoms, and its marks are the means around their 10% and 90% points. Its count includes its share of the bonds, so a formally empty shell has one too.", "Energies are from the valence-band top, and states are counted down to −12 eV, or −17 for Cs 5p, Np 6d and Br 4p. A shell may have gaps between its marks, so its centre is a mean and needn't be a level. Weight in a distant band can pull a mark far out, and the centre too.", "The U lowers the filled states of the shell that it acts on and raises the empty ones, so these figures depend on its size.", "In reality the 5f states of Np are much changed by spin–orbit coupling and by correlation, which are left out, so their figures are only a rough guide.", "The shares of the highest filled and the lowest empty state are means over any states that are degenerate with them. Those within 0.3 eV can differ, since a flatter band nearby can outweigh that state.", "The rest of the states lies in shells that aren't named, such as most elements' outer s, or in no orbital, as between the atoms. Most metals' empty p shells aren't projected on, so their neighbours' counts and shares take in part of that weight.", "The empty d shell of Cs isn't projected on, so the other atoms' shares take in part of that weight.", "The d shell of Np is wide enough to take in part of the neighbours' states, so its weight in the filled states can be too high.", "These states are calculated without spin–orbit coupling, which would split Br 4p and Cs 5p.", "The remaining notes are on the crystal's structure and ground state.", "The ground state's moments on neptunium are the spins alone, without the orbital moments that spin–orbit coupling brings. The real moments on neptunium, and their order, may be quite different, or they may vanish.", "With spin–orbit coupling a gap in r²SCAN+U is usually too narrow, so it needn't be nearer the real one than the gap without.", "r²SCAN+U can choose the wrong magnetic order, or give one to a crystal that really has none."], "caution": "The crystal's structure or ground state is in some doubt; see the notes after the results.", "structure": {"cell": {"a": 18.189, "b": 5.923, "c": 12.339, "beta": 124.29}, "sites": [["Cs", "4i", 0.2685, 0, 0.6564], ["Cs", "4i", 0.4245, 0, 0.2363], ["Np", "2a", 0, 0, 0], ["Br", "2b", 0, 0.5, 0], ["Br", "4i", 0.0766, 0, 0.2757], ["Br", "4i", 0.17, 0, 0.034], ["Br", "4i", 0.3612, 0, 0.459]], "relaxed_in": "r²SCAN+U (U = 1 eV on Np)", "starting_structure": "a calculated one from the Alexandria database"}, "values": {"filled_shells": {"Cs 5p": {"electrons_per_atom": 6.0, "centre_eV": -7.68, "lower_mark_eV": -7.8, "upper_mark_eV": -7.5}, "Np 6d": {"electrons_per_atom": 1.8, "centre_eV": null, "lower_mark_eV": null, "upper_mark_eV": -2.2}, "Np 5f": {"electrons_per_atom": 4.2, "centre_eV": -0.41, "lower_mark_eV": -1.9, "upper_mark_eV": -0.1}, "Br 4p": {"electrons_per_atom": 5.6, "centre_eV": -1.95, "lower_mark_eV": -3.3, "upper_mark_eV": -0.9}}, "shares_within_0.3_eV_of_the_valence_band_top_percent": {"Np 5f": 84, "Br 4p": 15, "the rest": 1}, "shares_within_0.3_eV_of_the_conduction_band_bottom_percent": {"Np 5f": 92, "Np 6d": 3, "Br 4p": 3, "the rest": 2}, "shares_of_the_highest_filled_state_percent": {"Np 5f": 82, "Br 4p": 18}, "shares_of_the_lowest_empty_state_percent": {"Np 5f": 95, "Br 4p": 2, "the rest": 3}, "other_spins_edge_below_the_valence_band_top_eV": 0.81, "other_spins_edge_above_the_conduction_band_bottom_eV": 0.82, "top_and_bottom_have_opposite_spins": false}, "ground_state": {"method": "r²SCAN+U", "program": "dft", "energy_above_hull_meV_per_atom": 51, "magnetic_order": "ferromagnetic", "kind_of_order_is_decided_in_this_method": false}, "notes_on_the_results": {"notes": ["Part of Np 6d lies far down, among the s bands, which pull its lower mark down to −14.5 eV, and can pull its centre too, which comes out at −4.54 eV, so neither is given as a value.", "The highest energy at which Cs 5p holds most of the states is −7.46 eV, and the next band begins 2.75 eV above that.", "The remaining notes are on the crystal's structure and ground state.", "The magnetic order is undecided, since the lowest states are too close to rank with confidence.", "The electrons with a U may settle in several states, and this is the lowest that a search found in this cell."]}, "run_times": {"this_property": ["r²SCAN+U single point with density of states (12 atoms, 5×5×5 k-mesh, 11×11×11 k-mesh for the density of states, spin-polarised): 6.7 min on 16 vCPUs (Intel Xeon)."]}}